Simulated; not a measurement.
{"formula": "La2NiPd", "space_group": "P2_1/m", "property": "electric field gradients and quadrupole couplings", "method": {"name": "r²SCAN", "program": "our DFT code", "known_error": "In our tests on 74 crystals, 83 quadrupole couplings of various elements lay typically 10% from the measured ones, and within 25% four times in five, though small ones can be far off."}, "notes": ["The gradients are for atoms at rest. Vzz is the tensor's principal value of largest size. A coupling is the size of eQVzz/h, for the isotope's tabulated quadrupole moment Q (Stone, IAEA, INDC(NDS)-0833, 2021). A site's number counts its element's sites in the structure's order.", "The gradient at Pd is what is left of large parts that cancel. In our repeats of gradients over 0.3 × 10²¹ V/m² that passed our other checks, our DFT code's and VASP's sizes differed by over a quarter at 3 of 36 sites of Pd and 12 of 55 of Pt.", "The gradient at Ni is less sure than the known error says. In our repeats of gradients over 0.3 × 10²¹ V/m² that passed our other checks, our DFT code's and VASP's sizes differed by over a quarter at 17 of 48 sites of Ni and 12 of 44 of Ir, against 4% of all others."], "caution": "Some of these results are doubtful; see the notes after them.", "structure": {"cell": {"a": 5.87, "b": 4.472, "c": 7.857, "beta": 110.12}, "sites": [["La", "2e", 0.2271, 0.25, 0.4384], ["La", "2e", 0.2352, 0.25, 0.9278], ["Ni", "2e", 0.6633, 0.25, 0.2917], ["Pd", "2e", 0.6688, 0.25, 0.7902]], "relaxed_in": "r²SCAN", "starting_structure": "a calculated one from the Alexandria database"}, "values": {"sites": {"La1": {"Vzz_1e21_V_per_m2": -2.35, "asymmetry": 0.78, "Vzz_axis": "along b", "isotope": "139La", "quadrupole_coupling_size_MHz": 11.7, "highest_NQR_line_MHz": 2.35}, "La2": {"Vzz_1e21_V_per_m2": 3.78, "asymmetry": 0.41, "Vzz_axis": "at 87° to its shortest bond (to Ni)", "isotope": "139La", "quadrupole_coupling_size_MHz": 18.8, "highest_NQR_line_MHz": 3.97}, "Ni": {"Vzz_1e21_V_per_m2": 2.62, "asymmetry": 0.2, "isotope": "61Ni", "quadrupole_coupling_size_MHz": 10.3, "highest_NQR_line_MHz": 5.16}, "Pd": {"Vzz_1e21_V_per_m2": 6.22, "asymmetry": 0.83, "isotope": "105Pd", "quadrupole_coupling_size_MHz": 99.3, "highest_NQR_line_MHz": 27.0}}}, "ground_state": {"method": "r²SCAN", "program": "our DFT code", "energy_above_hull_meV_per_atom": 16, "magnetic_order": "none"}, "notes_on_the_results": {"notes": ["At Ni and Pd, a coarser mesh of k-points may change the gradient by up to a quarter, or by 0.04 × 10²¹ V/m² where it is small.", "Where the asymmetry is near 1, Vzz's sign and axis say little."]}, "run_times": {"this_property": ["Our DFT code, r²SCAN single point with electric field gradients, 2 runs (8 atoms): 23 s (972 k-points) and 52 s (1,944 k-points) on 16 vCPUs (AMD EPYC)."]}}